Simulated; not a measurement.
{"series": "MoI4* + Si* → MoI3* + SiI* on Mo₃Si(110)", "what_changes": "the layer that covers the face", "about": "These values are gathered from the members' own records, and the series may have further members that aren't given here. A pair of members is compared in the methods that have both. The methods disagree on it if two put it in opposite orders, each by more than any stated margin, and it's otherwise too close to tell if one is within that margin. Signs are counted likewise. A percentage is null where the mean size is within the margin. Agreement between methods doesn't show that they're right.", "quantities": [{"quantity": "the top above the reactants, in eV", "methods_and_checks": ["Plane-wave PAW DFT. rev-vdW-DF2 made the structures and vibrations, from starts that learned potentials proposed, and r²SCAN+rVV10, optB88-vdW and RPBE are single points on those structures. optB88-vdW is close kin to rev-vdW-DF2, so their agreement shows little. RPBE has no dispersion, so it binds large fragments too weakly, to the slab and to each other. A star marks what is adsorbed. Energies are electronic, with no zero-point energy unless they say so. PET-MAD ran with D3 dispersion. A covered cell keeps its whole layer, and no barrier to getting through that is counted. Against 15 barriers of small molecules on Ru, Rh, Ir and NiAl, derived from measurements (three are those of functionals that match molecular beams, one of them RPBE), the mean absolute error was 0.41 eV (46% of the mean size) in rev-vdW-DF2, 0.50 (55%) in r²SCAN+rVV10, 0.35 (39%) in optB88-vdW and 0.16 (18%) in RPBE. On average rev-vdW-DF2 put the 7 from the gas 0.56 eV (77%) too low, the 5 splittings on the surface 0.29 eV (31%) too low and the 3 recombinations 0.28 eV (22%) too high. In rev-vdW-DF2, 29 differences between them of over 0.2 eV (0.87 on average) were 58% off, and 86% had the right sign. So rev-vdW-DF2 missed our pass mark (0.2 eV and 25%, with differences under 50% off and 85% right in sign). RPBE met it. Trends between faces are barely tested. No measured case had a halogen, a precursor or a large ligand, or was on Mo or a silicide. That check is of clean faces. Among spectators only two values were checked, water's binding among O on Ru and CO's barrier to burning among O on Rh (with 0.44 of a layer, against the measured 0.5), and the mean absolute error was 0.18 eV (20% of the mean size) in rev-vdW-DF2, 0.33 (37%) in r²SCAN+rVV10, 0.18 (21%) in optB88-vdW and 0.27 (30%) in RPBE. These are too few for a pass."], "members": [{"member": "none", "note": "On the lowest proposed path DFT couldn't converge this step's saddle, so the barrier is only an estimate, which may be too high or too low.", "rev-vdW-DF2": 0.46, "r²SCAN+rVV10": 0.5, "optB88-vdW": 0.44, "RPBE": 0.46}, {"member": "Si*, 12 in the cell, or 8.9 a nm²", "note": "Its own record lists doubts.", "r²SCAN+rVV10": 0.73, "optB88-vdW": 0.5, "RPBE": 0.53}]}]}